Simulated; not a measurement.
{"property": "adsorption energy", "adsorbate": "ZnMe2", "adsorbate_name": "dimethylzinc", "adsorbate_formula": "C2H6Zn", "surface": "bare NiSi(010), in the setting Pnma, whose b is the shortest axis", "series": ["Adsorption of ZnMe2 on bare silicides and aluminides, changing the compound"], "definition": "The energy of the slab with one adsorbate, less those of the relaxed clean slab and the free adsorbate, so that a negative one means binding. It has no zero-point, thermal or spin–orbit term.", "method": "Plane-wave PAW DFT, with a dipole correction and Gaussian smearing of 0.2 eV, extrapolated to none. r²SCAN+rVV10 relaxed the slabs at a cutoff of 570 eV with a shifted 2×2 mesh, and their energies are single points with a shifted 3×3 mesh. rev-vdW-DF2 and vdW-DF2 each relaxed the lowest structure and its references again, with no search of its own (so a looser form may be lower in it) and with the slab scaled to its own lattice, at 510 eV (570 for vdW-DF2). The free adsorbate is in a box, at Γ with 0.01 eV of smearing, relaxed from a conformer that the learned potential OrbMol chose. The DFT code's cutoffs are the middle of a smooth edge, and its single points have its search for lower electronic states. The slab's runs have no spin.", "slab": "The slab was cut from the bulk crystal, with 5 atomic layers. The lowest 2 are held at the bulk's places. Its cell has 40 Ni and 40 Si, and one adsorbate on one side, which is 0.89 per nm².", "search": "The learned potential PET-MAD with D3 and another learned potential proposed poses from 240 starts and 48 further moves. DFT took a few steps in 21 trials, and went on to relax 15. The search was for the whole molecule, and didn't look for its reactions, whose products may lie much lower. Whichever whole structure was lowest was relaxed further, with a tolerance of 0.005 eV/Å, and 1 that then reacted was dropped, with any similar ones. Starts were put in contact, so a barrier may lie between the gas and a structure here.", "known_errors": "This sort of face wasn't checked against measurements. On others r²SCAN+rVV10 mostly bound small adsorbates too strongly, with mean errors of 23% for atoms, radicals and CO on bare metals, 31% for other molecules there and 41% on bare conducting compounds. Against the RPA on its own structures, on Cu, Ru, Mo and TiN, r²SCAN+rVV10 bound molecules more strongly by 0.42 eV on average (44%, in 38 cases), and atoms and radicals by 0.45 eV (12%, in 17). rev-vdW-DF2 did so by 21% and 13%. In 70 random cases, two searches that were at least as thorough as this one differed by over 0.05 eV in five (by up to 1.2 eV, or about 50%), and in a sixth only one of them found a minimum with the molecule whole. So a lower structure is missed in a few per cent or more. In 25 cases, 1.3 to 2 times the area moved the energy by 0.02 eV on average (1%), and 0.19 at most. On ten metallic faces two more held layers moved CO's and O's energies by 0.06 eV on average (2%), and by 0.13 at most.", "notes": ["This five-layer slab takes a (1×2) distortion of up to 0.5 Å, which is calculated and not a measured one, and an adsorbate can change it.", "The energies here count from a higher, metastable form."], "outcome": "Each start reacted when DFT relaxed it, or ended in or near a structure that reacted when it was relaxed further, so there is no value for the whole adsorbate. The rest is for the lowest product of those starts or of the same at other sites, which needn't be the lowest that there is.", "energy_of_that_product_eV": {"r²SCAN+rVV10": -2.69, "rev-vdW-DF2": -2.11, "vdW-DF2": null}, "why_null": {"vdW-DF2": "It didn't keep this form in that functional. It is split into Zn (bonded to the surface's Ni and Si), CH3 (bonded to the surface's Ni) and CH3 (bonded to the surface's Si). Within the adsorbate 2 Zn–C bonds opened. Within the slab 4 Ni–Si bonds opened and 2 Ni–Si and 2 Si–Si bonds formed."}, "agreement": "The 2 functionals agree on the sign. They span 0.58 eV, or 22% of r²SCAN+rVV10's value.", "in_r²SCAN+rVV10": {"geometry": {"about": "A bond here is a distance within 0.4 Å of the sum of two covalent radii, or 0.3 Å with H.", "binding": "It is split into CH3Zn (bonded to the surface's Ni and Si) and CH3 (bonded to the surface's Si). Within the adsorbate 1 Zn–C bond opened. Within the slab 1 Si–Si and 2 Ni–Si bonds opened and 2 Si–Si and 1 Ni–Si bonds formed.", "bonds_to_the_surface": {"adsorbate Zn (which had bonds to 2 C) to surface Ni": {"ang": [2.42, 2.49, 2.55, 2.6], "bond_index_ICOBI": [0.12, 0.09, 0.1, 0.07]}, "adsorbate C (which had bonds to 3 H and 1 Zn) to surface Si": {"ang": [1.89], "bond_index_ICOBI": [0.88]}, "adsorbate Zn (which had bonds to 2 C) to surface Si": {"ang": [2.41, 2.52], "bond_index_ICOBI": [0.34, 0.17]}, "adsorbate C (which had bonds to 3 H and 1 Zn) to surface Ni": {"ang": [2.12, 2.17], "bond_index_ICOBI": [0.24, 0.28]}}, "height_of_its_lowest_Zn_over_the_outermost_Ni_and_Si_ang": 0.19, "its_most_changed_bonds_free_and_adsorbed_ang": {"Zn–C": [[1.914, 2.274]], "C–H": [[1.092, 1.117], [1.092, 1.097], [1.092, 1.096], [1.092, 1.091]]}, "largest_move_in_the_slab_but_for_H_ang": {"Si": 2.42}, "shortest_distance_to_its_periodic_images_ang": 6.11}, "rVV10's_term_within_the_whole_eV": -0.46, "bader_charges_e": {"net_on_the_adsorbate's_atoms": -0.66, "at_its_closest_bonds_before_and_after": {"adsorbate C (which had bonds to 3 H and 1 Zn)": [-0.37, -0.74], "surface Ni": [-0.53, -0.31], "adsorbate Zn (which had bonds to 2 C)": [0.8, 0.39], "surface Si": [0.27, 1.04]}}, "dipole_of_the_free_adsorbate_debye": 0.0, "work_function_clean_and_covered_eV": [4.81, 4.31], "d_band_centre_of_the_clean_site_from_the_fermi_level_eV": {"Ni": -1.97}, "other_relaxed_structures": [{"binding": "It is split into CH3Zn (bonded to the surface's Ni and Si) and CH3 (bonded to the surface's Si). Within the adsorbate 1 Zn–C bond opened.", "energy_from_the_same_zero_eV": -2.68}], "structure": {"about": "In Å, from the slab's nearest atom, with z along the outward normal.", "cell_ang": [[10.179, 0.0, 0.0], [0.0, 11.095, 0.0], [0.0, 0.0, 28.0]], "adsorbate": ["Zn -2.68 -2.69 0.01", "C -2.84 -4.31 1.60", "H -2.21 -5.13 1.96", "H -3.87 -4.56 1.96", "H -2.54 -3.42 2.16", "C 0.42 -0.70 1.70", "H 1.51 -0.78 1.80", "H 0.05 -0.03 2.48", "H -0.01 -1.69 1.84"], "nearest_atoms_of_the_slab": ["Si 0.00 0.00 0.00", "Ni -4.30 -4.50 0.08", "Ni -1.80 -5.01 -0.17", "Si -3.02 -0.38 0.55", "Si -0.84 -3.19 -1.62", "Ni -4.17 -1.49 -1.68", "Ni -1.63 -0.94 -1.58", "Si -3.37 -5.03 -1.87", "Si 2.50 -2.75 -0.41", "Si -2.42 -7.45 -0.26", "Si -5.19 -6.58 -0.20", "Ni 0.73 -4.06 -0.29", "Si -5.53 -3.31 -1.49", "Si 0.09 -6.30 -0.26", "Si -2.58 -2.08 -3.39", "Ni 0.87 -1.61 -1.62", "Ni 3.29 1.49 -0.26", "Ni -1.78 1.39 -0.23", "Ni 0.78 2.20 -0.38", "Si -5.22 0.03 -0.15", "Si 1.78 0.58 -1.66", "Ni -6.81 -4.87 -0.35", "Si -3.31 0.69 -1.78"]}}, "as_the_other_functionals_relaxed_it": {"rev-vdW-DF2": {"lattice_longer_by_percent": 0.9, "binding": "It is split into CH3Zn (bonded to the surface's Ni and Si) and CH3 (bonded to the surface's Si). Within the adsorbate 1 Zn–C bond opened. Within the slab 1 Si–Si and 2 Ni–Si bonds opened and 3 Ni–Si and 1 Si–Si bonds formed.", "bond_from_its_Zn_to_Ni_ang": 2.44, "clean_slab's_largest_move_from_r²SCAN+rVV10's_scaled_one_ang": 0.5}}, "orbital_levels_from_the_vacuum_eV": {"about": "An empty level within 1.2 eV of the vacuum is left out.", "r²SCAN+rVV10": {"free_adsorbate": {"highest_filled": -6.28}}}, "runs_below": "They are those on the slab with its adsorbate, and any that ran out of memory. The references' had like inputs, and are left out with their warnings. The first steps were stopped after six on purpose, which the DFT code can call a failure.", "run_times": ["relaxations with a learned potential, and not DFT (89 atoms): 36 s on one shared H100.", "search for poses with the learned potential PET-MAD-S 1.6.0 and D3 (89 atoms): 1,265 s on 16 vCPUs (AMD EPYC).", "r²SCAN+rVV10 first steps from several poses in the DFT code, 6 runs (89 atoms): 452 to 2,647 s each on 8 vCPUs (AMD EPYC, Intel Xeon).", "r²SCAN+rVV10 relaxation, 15 runs (89 atoms): 111 to 1,785 s each on 8 vCPUs (AMD EPYC, Intel Xeon).", "run in the DFT code that needed more memory, 3 runs: 375 to 2,165 s each on 8 vCPUs (AMD EPYC, Intel Xeon).", "r²SCAN+rVV10 single point, 3 runs (89 atoms): 291 to 427 s each on 16 vCPUs (AMD EPYC).", "r²SCAN+rVV10 single point, 2 runs (89 atoms): 312 to 606 s each on 8 vCPUs (AMD EPYC, Intel Xeon).", "rev-vdW-DF2 relaxation (89 atoms): 224 s on 8 vCPUs (AMD EPYC).", "rev-vdW-DF2 single point (89 atoms): 127 s on 8 vCPUs (Intel Xeon).", "vdW-DF2 relaxation (89 atoms): 424 s on 8 vCPUs (AMD EPYC).", "vdW-DF2 single point (89 atoms): 130 s on 8 vCPUs (AMD EPYC)."]}